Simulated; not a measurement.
{"formula": "C3H4N8O4", "space_group": "P-1", "property": "band gap", "method": {"name": "HSE06, without phonons or spin–orbit coupling, but for the values that name the coupling", "program": "dft", "known_error": "In our tests on crystals of molecules or rare-gas atoms, HSE06's gap was 2 to 4.6 eV narrower than our G₀W₀'s and 3.8 narrower than one measured band gap, though 0.3 above one edge of absorption."}, "notes": ["Coordinates of k are in the reciprocal axes of the conventional cell."], "values": {"band_gap_eV": 4.29, "gap_type": "indirect", "valence_top_at": "zone-boundary point k = (−0.5, 0.5, 0.5)", "conduction_bottom_at": "zone-boundary point k = (0.5, 0, −0.5)", "least_direct_gap_eV": 4.35, "least_direct_gap_at": "zone-boundary point k = (0.5, 0, −0.5)", "band_gap_with_spin_orbit_eV": 4.29}, "structure": {"cell": {"a": 7.348, "b": 7.366, "c": 8.674, "alpha": 92.48, "beta": 103.45, "gamma": 119.6}, "sites": [["C", "2i", 0.1619, 0.4343, 0.22], ["C", "2i", 0.2675, 0.8189, 0.203], ["C", "2i", 0.337, 0.6603, 0.2496], ["H", "2i", 0.0403, 0.3869, 0.7953], ["H", "2i", 0.0145, 0.8711, 0.1721], ["H", "2i", 0.3742, 0.1207, 0.1726], ["H", "2i", 0.4255, 0.9505, 0.8019], ["O", "2i", 0.3431, 0.3372, 0.7583], ["O", "2i", 0.3655, 0.0864, 0.5271], ["O", "2i", 0.3885, 0.6223, 0.5257], ["O", "2i", 0.4529, 0.6732, 0.0205], ["N", "2i", 0.0045, 0.8985, 0.8265], ["N", "2i", 0.0395, 0.6318, 0.7702], ["N", "2i", 0.0644, 0.7617, 0.1879], ["N", "2i", 0.1399, 0.8415, 0.7998], ["N", "2i", 0.1887, 0.2722, 0.186], ["N", "2i", 0.4156, 0.0079, 0.1896], ["N", "2i", 0.4684, 0.7403, 0.4371], ["N", "2i", 0.4975, 0.3297, 0.8364]], "relaxed_in": "r²SCAN+rVV10", "starting_structure": "a measured one from the Crystallography Open Database"}, "ground_state": {"method": "r²SCAN+rVV10", "program": "dft", "energy_above_hull_meV_per_atom": 565, "band_gap_eV": 3.16, "magnetic_order": "none"}, "notes_on_the_results": {"notes": ["Spin–orbit coupling doesn't change the gap in r²SCAN on this structure, and so is taken not to change HSE06's.", "The remaining notes are on the crystal's structure and ground state.", "Its volume ends 5% smaller than in the measured structure from which it began. The calculation leaves out thermal and zero-point expansion."]}, "run_times": {"this_property": ["HSE06 single point with band energies (38 atoms, 18 k-points, bands at 6 k-points): 29 s on 16 vCPUs (Intel Xeon).", "r²SCAN single point, 2 runs (38 atoms): 8 s (3×3×3 k-mesh) and 25 s (100 k-points) on 16 vCPUs (Intel Xeon).", "r²SCAN single point with band energies, 2 runs (38 atoms, 3×3×3 k-mesh): 12 s (bands at 29 k-points) and 14 s (bands at 106 k-points) on 16 vCPUs (Intel Xeon).", "r²SCAN+SOC single point with band energies (38 atoms, 3×3×3 k-mesh, with a search for the band edges over many further k-points): 35 s on 16 vCPUs (Intel Xeon).", "Together these used 33 vCPU-minutes.", "Of these, the runs added for a study of the band edges with spin–orbit coupling (methods run: r²SCAN, r²SCAN+SOC) used 25 vCPU-minutes.", "A calculation may also rest on runs that weren't added for it."]}}